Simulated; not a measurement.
{"formula": "Ba2InTaS6", "space_group": "P2_1/c", "property": "spin–orbit splittings at the band edges", "method": {"name": "r²SCAN with spin–orbit coupling", "program": "dft", "known_error": "In our tests on 11 semiconductors with no atom heavier than tellurium, r²SCAN's split-off energies were typically 5% under the measured ones (in Carrier and Wei, arXiv:cond-mat/0403409), while its gaps are usually too narrow, and its spin splittings have had only one test against measurement (Sakano et al., arXiv:1205.3005)."}, "notes": ["The bands, and so the gap, were made self-consistent with spin–orbit coupling, with no atom moved.", "The crystal has an inversion, which with time reversal keeps every level twofold, so no band's spins are split.", "Coordinates of k are in the reciprocal axes of the conventional cell.", "The remaining notes are on the crystal's structure and ground state.", "The gap in r²SCAN+rVV10 is typically 20 to 30% too narrow, by our tests."], "structure": {"cell": {"a": 6.936, "b": 7.019, "c": 12.107, "beta": 124.91}, "sites": [["Ba", "4e", 0.2619, 0.0559, 0.749], ["In", "2a", 0, 0, 0], ["Ta", "2d", 0.5, 0, 0.5], ["S", "4e", 0.1921, -0.0018, 0.2591], ["S", "4e", 0.2512, 0.699, 0.0353], ["S", "4e", 0.3359, 0.2128, 0.0335]], "relaxed_in": "r²SCAN+rVV10", "starting_structure": "a calculated one from the Alexandria database"}, "values": {"r²SCAN_gap_without_the_coupling_eV": 1.24, "r²SCAN_gap_with_the_coupling_eV": 1.2, "valence_top_at": "near k = (0.19, 0, −0.13)", "conduction_bottom_at": "zone-boundary point k = (0.5, 0.5, −0.5)", "valence_spin_splitting_meV": 0, "valence_spin_splitting_coefficient_α_eV_Å": 0, "conduction_spin_splitting_meV": 0, "conduction_spin_splitting_coefficient_α_eV_Å": 0}, "ground_state": {"method": "r²SCAN+rVV10", "program": "dft", "energy_above_hull_meV_per_atom": 69, "magnetic_order": "none"}, "notes_on_the_results": {"notes": ["Without the coupling, neither edge is a threefold level that lies clear of the other bands, so no split-off energy is given."]}, "run_times": {"this_property": ["r²SCAN single point (20 atoms, 24 k-points): 15 s on 4 vCPUs (Intel Xeon).", "r²SCAN single point (20 atoms, 90 k-points): 6 s on 16 vCPUs (AMD EPYC).", "r²SCAN single point with band energies, 3 runs (20 atoms, 24 k-points): from 11 s (bands at 47 k-points) to 19 s (bands at 71 k-points) on 16 vCPUs (AMD EPYC), summing to 43 s.", "r²SCAN single point with band energies, 2 runs (20 atoms, 24 k-points, bands at 10 k-points): 20 to 21 s each on 4 vCPUs (Intel Xeon).", "r²SCAN+SOC single point with band energies (20 atoms, 24 k-points, with a search for the band edges over many further k-points): 23 s on 16 vCPUs (AMD EPYC).", "Together these used 23 vCPU-minutes."]}}